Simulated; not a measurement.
{"title": "In(CH₃)₃(g) → In(CH₃)₂* + CH₃*, at two top atoms that face each other across a trough (bare Ga and bare As) on GaAs(110)", "sort": "dissociative adsorption", "process": "epitaxy on GaAs from the vapour, or its doping, pretreatment or contamination", "equation": "In(CH₃)₃(g) → In(CH₃)₂* + CH₃*", "surface": "GaAs(110): unreconstructed, and the face of cleavage rather than the usual one of growth. It is clean. The site is two top atoms that face each other across a trough (Ga and As), which are bare. In the equation, * marks a group on the surface.", "molecules": ["trimethylindium"], "series": [{"series": "dissociative adsorption, as the site changes (reaction: In(CH₃)₃(g) → In(CH₃)₂* + CH₃*; crystal: GaAs; face: (110); cover of the other sites: none)", "what_changes": "the site", "here": "at two top atoms that face each other across a trough (bare Ga and bare As)"}, {"series": "dissociative adsorption, as the reaction changes (crystal: GaAs; face: (110); cover of the other sites: none; at two top atoms that face each other across a trough (bare Ga and bare As))", "what_changes": "the reaction", "here": "In(CH₃)₃(g) → In(CH₃)₂* + CH₃*"}, {"series": "dissociative adsorption, as the crystal changes (reaction: In(CH₃)₃(g) → In(CH₃)₂* + CH₃*; face: (110); cover of the other sites: none; site: two top atoms that face each other across a trough)", "what_changes": "the crystal", "here": "GaAs, at two top atoms that face each other across a trough (bare Ga and bare As)"}], "method": {"slab": "The slab has 5 atomic layers, and was built at the bulk's r²SCAN+rVV10 lattice constants. Its lowest layer is held, as is the underside's ending of H. The top's reconstruction and cover were chosen, and weren't tested against others. For this record DFT relaxed all but the 24 held atoms of the slab's 72 (Ga₃₀As₃₀H₁₂), in a periodic cell of 11.98 by 11.30 Å at 90° (1.35 nm²) that is 27.5 Å high.", "dft": "Plane-wave PAW DFT in our DFT code, with a cutoff of 510 eV (around which the plane waves fade out), a 2×2 mesh of k-points shifted from Γ by 0.5 and 0.5 of a step, Gaussian smearing of 0.02 eV and a dipole correction. Each gas is one molecule in a box, at the same cutoff. Structures were converged on r²SCAN+rVV10's own forces, to 0.03 eV/Å unless a doubt says otherwise, by our optimiser, in which a learned potential only chooses the next point. Each energy is then a single point with a search for lower electronic states, magnetic ones included. The values in HSE06-D3(BJ), rev-vdW-DF2, RPBE and ωB97M-V are such single points on r²SCAN+rVV10's structures, and not those methods' own minima or saddles. RPBE has no dispersion term, so can put a state that dispersion binds, as it does a large adsorbed molecule, far too high.", "search": "Paths were searched with the potential PET-MAD (PET-MAD-S 1.6, learned from r²SCAN without spin), with D3(BJ) added. From 2 choices of reacting atoms it relaxed 101 poses with the bonds half made, tried to climb from 16 of them to saddles, and drove the bonds from 10 other starts, and found 13 paths, repeats included. The choices were of these sorts: In(CH₃)₂ goes to the Ga atom and CH₃ to the As atom; In(CH₃)₂ goes to the As atom and CH₃ to the Ga atom. One of the lowest paths was then tried in DFT. A lower path, or another reaction altogether, may exist. Any barrier between the gas and the path's start wasn't searched for in DFT."}, "known_errors": ["This sort of step missed our check against measurements. Against 3 measured activation energies of hydrides' and HCl's sticking on Si(001) and Ge(001), with zero-point terms added and the lowest of our mechanisms for each, r²SCAN+rVV10 was off by 0.33 eV on average (98% of their mean size), and too low in each. On the same structures the error was 0.26 eV (77%) in HSE06-D3(BJ), 0.21 eV (62%) in rev-vdW-DF2, 0.19 eV (57%) in RPBE. An apparent activation energy of sticking is only a rough measure of the saddle's energy from the gas.", "In 94 random steps of this kind, a second search with two to four times the tries found a path more than 0.1 eV lower, or one with no barrier, in 6, where barriers averaged 1.0 eV. Six slower ones hadn't ended, and neither search can find a mechanism that wasn't among its routes.", "On our structures, mostly of non-metals, VASP's single points repeated 133 of r²SCAN+rVV10's barriers to 0.008 eV on average (1% of their mean size), and 159 reaction energies to 0.012 eV (1%). A finer k-mesh moved such values by under 0.01 eV on average (under 1%), and by 0.17 eV at most.", "Energies are electronic ones, extrapolated to no smearing, with no zero-point, thermal or entropy terms and no spin–orbit coupling. They hold for this slab and coverage, and the slab's size wasn't varied for this case."], "doubts": ["Some of these results are doubtful; see the notes after them."], "reacting_bonds": {"site_and_mechanism": "In(CH₃)₂ goes to the As atom and CH₃ to the Ga atom", "bonds_to_form": ["In73–As8", "C74–Ga5"], "bonds_to_break": ["In73–C74"]}, "outcome": "No barrier was found along this path. DFT followed it downhill to the reacted state. It starts 0.35 eV below the reactants apart, with the gas's nearest atom 3.2 Å from one of the surface's. The gas can also stay whole, as the adsorbed complex, and the barrier from that is unknown.", "values": [{"quantity": "barrier from the path's start to its end", "definition": "No saddle was found, in r²SCAN+rVV10. The other methods didn't test that.", "eV": {"r²SCAN+rVV10": 0.0}}, {"quantity": "adsorption energy", "definition": "The energy of the adsorbed complex less that of the reactants apart. It's negative where the gas binds, before it reacts. Only places near the reacting sites were searched.", "eV": {"r²SCAN+rVV10": -1.16, "HSE06-D3(BJ)": -1.32, "rev-vdW-DF2": -0.87, "RPBE": 0.16, "ωB97M-V": -1.11}, "agreement": "The slab's 4 methods with dispersion agree on the sign, and span 0.45 eV, or 39% of r²SCAN+rVV10's value. RPBE, without dispersion, has the opposite sign to r²SCAN+rVV10."}, {"quantity": "reaction energy", "definition": "The energy of the path's end less that of the reactants apart. It's negative where the step releases energy. The product is the minimum in which this path ends, and may not be the lowest.", "eV": {"r²SCAN+rVV10": -1.51, "HSE06-D3(BJ)": -1.65, "rev-vdW-DF2": -1.19, "RPBE": -0.16, "ωB97M-V": -1.45}, "agreement": "The slab's 4 methods with dispersion agree on the sign, and span 0.46 eV, or 30% of r²SCAN+rVV10's value. RPBE, without dispersion, has the same sign as r²SCAN+rVV10."}], "states": {"about": "All of these are r²SCAN+rVV10's, unless a key names another method. An atom's number is its place in the cell, and a bonded neighbour is any atom within about 1.3 times the sum of the covalent radii, which at a saddle can be a mere contact. Energies count from the surface before the step, with any arriving gas far away. Stiff vibrations are the harmonic ones above 1300 cm⁻¹, of the atoms around the reacting bonds alone. A slab's gap and edges are those of the whole thin slab at its k-points, surface states and underside included, so they aren't the material's own. Those points omit Γ, so they can overstate even the slab's gap, and serve only to compare states. Where a molecule has no bound empty level, its LUMO is a state of its box. The dipole is the whole cell's, and is positive where its positive end is on top.", "in_order": [{"state": "the surface before the step", "is": "a minimum", "bonded_neighbours_Å": {"Ga5": "As17 2.41, As2 2.42, As3 2.42", "As8": "Ga11 2.42, Ga10 2.42, Ga20 2.47"}, "bader_charges_e": {"Ga5": 0.68, "As8": -0.63}, "gap_eV": {"r²SCAN+rVV10": 1.73, "HSE06-D3(BJ)": 2.11}, "band_edges_from_the_vacuum_eV": {"r²SCAN+rVV10": {"highest_filled": -5.48, "lowest_empty": -3.75}, "HSE06-D3(BJ)": {"highest_filled": -5.66, "lowest_empty": -3.54}}, "dipole_e_Å": -0.12}, {"state": "the arriving gas", "is": "a molecule of InC₃H₉", "lengths_Å": {"In73–C74": 2.17}, "stiff_vibrations_per_cm": [1450, 1454, 3031, 3106, 3128], "bonded_neighbours_Å": {"In73": "C82 2.17, C78 2.17, C74 2.17", "C74": "H76 1.09, H77 1.09, H75 1.09, In73 2.17"}, "bader_charges_e": {"In73": 1.23, "C74": -0.38}, "homo_lumo_gap_eV": {"r²SCAN+rVV10": 4.76, "HSE06-D3(BJ)": 5.4}}, {"state": "the adsorbed complex", "is": "a minimum off the path, the lowest that was found with the gas whole and none of the step's bonds parted, which may lie at another site", "energy_eV": -1.16, "lengths_Å": {"In73–C74": 2.16, "In73–As2": 2.83, "H83–Ga10": 2.16}, "stiff_vibrations_per_cm": [1452, 1453, 3038, 3124, 3129], "bonded_neighbours_Å": {"As2": "Ga4 2.42, Ga5 2.42, Ga14 2.49, In73 2.83", "Ga10": "As7 2.43, As8 2.43, As22 2.45", "In73": "C74 2.16, C78 2.22, C82 2.22, As2 2.83", "C74": "H76 1.09, H77 1.09, H75 1.09, In73 2.16", "H83": "C82 1.10"}, "bader_charges_e": {"As2": -0.79, "Ga10": 0.75, "In73": 1.22, "C74": -0.36, "H83": -0.06, "sum over the atoms from the gas": -0.04}, "gap_eV": {"r²SCAN+rVV10": 1.8, "HSE06-D3(BJ)": 2.2}, "dipole_e_Å": 0.03, "other_bonds_since_the_reactants": "As2–In73 formed"}, {"state": "the path's start", "is": "no minimum, but the point from which DFT's free relaxation began, as the potential's search placed it", "energy_eV": -0.35, "lengths_Å": {"In73–As8": 4.37, "C74–Ga5": 3.68, "In73–C74": 2.18}}, {"state": "the path's end", "is": "a minimum", "energy_eV": -1.51, "lengths_Å": {"In73–As8": 2.7, "C74–Ga5": 2.02, "In73–C74": 2.77}, "stiff_vibrations_per_cm": [1393, 1449, 2964, 3095, 3147], "bonded_neighbours_Å": {"Ga5": "C74 2.02, As3 2.46, As2 2.48, As17 2.50", "As8": "Ga10 2.43, Ga11 2.44, Ga20 2.51, In73 2.70", "In73": "C78 2.15, C82 2.16, H75 2.21, As8 2.70", "C74": "H76 1.09, H77 1.09, H75 1.10, Ga5 2.02"}, "bader_charges_e": {"Ga5": 0.89, "As8": -0.84, "In73": 1.18, "C74": -0.42, "sum over the atoms from the gas": 0.04}, "gap_eV": {"r²SCAN+rVV10": 1.71, "HSE06-D3(BJ)": 2.11}, "dipole_e_Å": 0.32, "other_bonds_since_the_reactants": "In73–H75 formed"}]}, "structures": {"about": "Positions in Å of the reacting groups and the atoms that hold them, with the vacuum along +z. The slab is periodic in its plane, so two bonded atoms may be printed a cell apart. The minima and saddles are r²SCAN+rVV10's.", "the path's start": "As2 3.97 1.14 15.50; As3 7.97 1.16 15.52; Ga5 5.96 2.36 14.90; As8 3.97 6.82 15.50; Ga10 1.97 8.00 14.83; Ga11 5.98 8.00 14.84; As17 5.97 4.17 13.29; Ga20 3.98 5.60 13.35; In73 4.28 5.32 19.59; C74 5.13 3.99 18.09; H75 4.48 4.04 17.21; H76 6.13 4.33 17.80; H77 5.17 2.96 18.45; C78 4.96 7.36 19.86; H79 4.30 8.04 19.30; H80 4.91 7.64 20.91; H81 5.98 7.51 19.49; C82 2.74 4.61 20.96; H83 3.23 4.20 21.85; H84 2.10 5.43 21.27; H85 2.13 3.81 20.53", "the path's end": "As2 4.02 1.08 15.48; As3 8.00 1.11 15.52; Ga5 6.01 2.54 15.29; As8 3.97 7.01 15.26; Ga10 1.86 8.10 14.76; Ga11 6.10 8.10 14.80; As17 6.00 4.08 13.32; Ga20 4.03 5.50 13.26; In73 3.82 5.73 17.64; C74 5.66 3.85 16.79; H75 4.77 4.25 16.29; H76 6.43 4.61 16.91; H77 5.42 3.33 17.72; C78 5.03 6.81 19.04; H79 4.64 7.83 19.14; H80 5.02 6.33 20.02; H81 6.04 6.86 18.66; C82 2.15 4.36 17.61; H83 2.52 3.35 17.77; H84 1.41 4.60 18.38; H85 1.66 4.44 16.64"}, "notes_on_the_results": {"doubts": ["Off the path, the search met a minimum at -1.52 eV in r²SCAN+rVV10, in which bonds have already changed (In73–C82 parted). So there may be an easier way, and no value counts from it."]}, "run_times": ["relaxations with the learned potential PET-MAD and D3(BJ) (72 atoms): 32 s on 8 vCPUs (AMD EPYC).", "search for the step's paths with the learned potential PET-MAD and D3(BJ) (85 atoms): 1,874 s on 16 vCPUs (AMD EPYC).", "r²SCAN+rVV10 relaxation in our DFT code, with the learned potential PET-MAD choosing the steps, 3 runs (72 to 85 atoms): 72 to 164 s each on 16 vCPUs (AMD EPYC).", "r²SCAN+rVV10 single point in our DFT code, with a search for lower electronic states, 5 runs (72 to 85 atoms): 112 to 217 s each on 16 vCPUs (AMD EPYC, Intel Xeon).", "r²SCAN+rVV10 relaxation of a molecule in our DFT code, with the learned potential PET-MAD choosing the steps (13 atoms): 17 s on 8 vCPUs (AMD EPYC).", "r²SCAN+rVV10 single point of a molecule in our DFT code, with a search for lower electronic states (13 atoms): 26 s on 8 vCPUs (AMD EPYC).", "r²SCAN+rVV10 search for saddles and their ends in our DFT code, with the learned potential PET-MAD choosing the steps (85 atoms): 2,750 s on 16 vCPUs (AMD EPYC).", "rev-vdW-DF2 single point of a molecule in our DFT code, with a search for lower electronic states (13 atoms): 21 s on 8 vCPUs (AMD EPYC).", "RPBE single point of a molecule in our DFT code, with a search for lower electronic states (13 atoms): 12 s on 8 vCPUs (AMD EPYC).", "HSE06-D3(BJ) single point of a molecule in our DFT code, with a search for lower electronic states (13 atoms): 28 s on 8 vCPUs (AMD EPYC).", "ωB97M-V single point of a molecule in our DFT code, with a search for lower electronic states (13 atoms): 71 s on 8 vCPUs (AMD EPYC).", "rev-vdW-DF2 single point in our DFT code, with a search for lower electronic states (72 atoms): 117 s on 16 vCPUs (AMD EPYC).", "RPBE single point in our DFT code, with a search for lower electronic states (72 atoms): 109 s on 16 vCPUs (AMD EPYC).", "HSE06-D3(BJ) single point in our DFT code, with a search for lower electronic states (72 atoms): 21 s on one H200.", "ωB97M-V single point in our DFT code, with a search for lower electronic states (72 atoms): 57 s on one H200.", "rev-vdW-DF2 single points on 2 structures in our DFT code, with a search for lower electronic states (85 atoms): 598 s on 16 vCPUs (Intel Xeon).", "RPBE single points on 2 structures in our DFT code, with a search for lower electronic states (85 atoms): 541 s on 16 vCPUs (Intel Xeon).", "HSE06-D3(BJ) single points on 2 structures in our DFT code, with a search for lower electronic states (85 atoms): 50 s on one H100.", "ωB97M-V single points on 2 structures in our DFT code, with a search for lower electronic states (85 atoms): 167 s on one H100.", "r²SCAN+rVV10 force constants by finite differences in our DFT code, 3 runs (72 to 85 atoms): 1,142 to 2,684 s each on 16 vCPUs (AMD EPYC, Intel Xeon).", "r²SCAN+rVV10 force constants by finite differences in our DFT code (13 atoms): 245 s on 8 vCPUs (AMD EPYC)."]}